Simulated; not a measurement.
{"film": "CoSi", "face": "CoSi(100)", "precursor": "Co2(CO)8", "co_reactants": ["SiCl4", "H2"], "about": "A calculated cycle of thermal atomic layer deposition (ALD), in growth on one face of the film itself, so it says nothing of nucleation on another material. Its values are calculated, and use a measurement only where they say so. The precursor and the process may never have been tried, and volatility wasn't calculated. * marks an adsorbed species, (g) a gas and (s) a solid. Formulas show which atoms are joined, and no multiple bonds.", "caveat": "In rev-vdW-DF2's tests of this slab with Cl, CO and an adatom, a finer k-mesh than the energies' moved an energy of adsorption by up to 0.008 eV (0.5%), a wider cell (where the site was the same) by 0.005 eV (0.3%), and more held layers by 0.01 eV (0.7%), where the percentages are of those energies' mean size. The clean slab has no moment in rev-vdW-DF2, but r²SCAN+rVV10 has a magnetic state that is 20 meV an atom lower, which isn't used.", "series": ["Thermal ALD on CoSi(100) with SiCl4 and then H2, in which the metal's precursor changes", "Thermal ALD on CoSi(100) from Co2(CO)8, in which the co-reactant changes", "Thermal ALD from Co2(CO)8 and SiCl4 and then H2, in which the film or its face changes"], "conditions": "Co2(CO)8 at 10 Pa for 2 s, then SiCl4 at 100 Pa for 10 s, then H2 at 100 Pa for 10 s, each followed by 5 s in vacuum. Single Co(CO)4 units are in equilibrium with larger molecules, which are taken to land as such units with no barrier.", "method": {"slab": "The slab was cut from the crystal at rev-vdW-DF2's lattice (a = 4.419 Å), and is 7.5 Å thick, with its lowest 50% of atoms held and Co and Si outermost. In rev-vdW-DF2 it had the lowest surface energy, by only 1 to 3%, of 29 endings of 6 low-index faces that aren't polar, each in its smallest cell, at chemical potentials midway between those of the film's equilibria with its two neighbouring solids.", "dft": "Plane-wave PAW DFT in our DFT code. Each adsorbed fragment and each step was calculated alone on a slab about 11 to 14 Å wide. Learned potentials proposed poses and paths, and rev-vdW-DF2 gave the structures and the adsorbates' harmonic vibrations. r²SCAN+rVV10, optB88-vdW and RPBE are single points on those. optB88-vdW is close kin to rev-vdW-DF2, so their agreement shows little. RPBE has no dispersion, and can leave a molecule unbound on those structures, which acts as a false barrier to its landing, so its kinetics means little for bulky precursors. r²SCAN+rVV10 would make this slab a magnet, so for states with a moment it ran without spin, and rev-vdW-DF2's change with spin was added. ", "network": "The steps were listed by rule: the loss of each ligand, the scissions of small fragments, chosen transfers of H and of ligands, and the ways to volatile products. A step outside that list may be faster. A metal complex or silane that any of our cycles doses is taken only in the pose in which it lands, even where a step makes it on the face. Some have a form that is lower by 0.2 to about 2 eV, so such a step can be far too slow. No step here joins C* to C2*, which can matter. ", "rates": "Harmonic transition-state theory, on the adsorbates' own modes less a saddle's lowest, with those under 50 cm⁻¹ raised to that, and ideal gases with their full entropy. There's no tunnelling, and equivalent paths count once. Diffusion and a molecule's landing in its adsorbed state are assumed to have no barrier. An atom joins or leaves a solid, with no barrier, as a bare adatom. On a flat face a lone one usually lies well above the solid, so the last ligand may leave more easily at a real step or island. A metal atom can also do so with one of the face's O, as at a kink, and in a further run with one halogen. Either can give etching, which may or may not be real. Where DFT's layers of a compound film's own elements, or of Al or Zn, gather into islands, atoms also pass straight between those and the solids, which can speed etching as well as growth, though a step's values are a lone adatom's. Other atoms first have to leave theirs.", "simulation": "Our own mean-field rate equations, with 15 sites a nm² and nothing fitted to measurements, ran from the clean face for up to 100 cycles. Residues can go on building up for thousands, so even a growth that isn't marked as still changing may later fall, or stop. By-products never return, one with a metal, Si or B but no C or H leaves no faster than its vapour pressure in that functional allows (where it isn't also a reactant, and the calculated solids and 100 Pa of O2 can make it up; RPBE's is often many powers of ten above the others', and can give false etching), and the face keeps its structure. In a cycle, residues stay on top and block the face, and a solid that their chemical potentials favour is only noted. The precursor was also run by itself, on the steps that all its cycles on this face share, and once more with its metal's carbides, nitrides, oxides and phosphides free to grow and one atomic layer of the film within reach. Any carbon of its own can also become graphite, with no barrier, in a third such run, and in no other. In those three its own O, and its N except on a nitride, are crowded as its other fragments are. No other solid has a surface of its own, so the model can miss the growth of an oxide that ends a real window. The cycles ended sooner only where they repeated exactly, or were very slow to integrate. Any others are marked as still changing if their deposit varied by over 5% plus 0.005 atoms a nm² in the last 30, unless they swing. A swing's mean can depend on the time steps. The metal and each calculated compound of the film's two elements can grow, with no barrier to nucleation or to mixing, though a bare metal atom reaches a compound only through its pure solid, and one atomic layer of the earlier film can react in each cycle, or in the whole of a reactant's run by itself. Many windows rest on that depth. Si or B that nothing takes up stays adsorbed, so its dose limits itself by assumption. Bare foreign adatoms that are under 1e-20 a site name no solid, unless the face also holds islands of them, or bare carbon chains.", "crowding": "A fragment's binding weakens as in DFT's layers of it, or of one with the same two or more atoms other than H, and steeply beyond the densest, which a small cell can make too sharp for a large ligand. Any other, and NH3, is raised by the layer's spreading pressure times its van der Waals footprint, and if it's volatile by at most its binding. Any attraction in DFT's layers is left out, unless single atoms gather into islands. A gas with a calculated vapour pressure counts as volatile above 1e-4 Pa, a sharp switch that can itself start or stop the growth. Only this cycle's own layers lend their curves, so another cycle on this face may crowd the same fragment differently. A molecule that may lie on top of the layer takes almost no room, so one that evaporates slowly can pile up past a layer. A metal complex's saddle is raised as its reactants are, and any other by the mean of its two sides. There are no hydrogen bonds between unlike species, so NH3 and H2O are hindered too much. In 5678 of our rev-vdW-DF2 calculations of a fragment or a saddle in a layer of another, made after this rule was chosen, the mean rise was 0.52 eV, and 0.80 eV by this rule, whose mean error was 0.50 eV (77% of the rises' mean size). 40% of those layers were of O, CO, Cl or F, and 75% on pure metals. A full layer can jam, since a step's products need their whole size in it, which can give a false lack of growth. Growth can be very sensitive to those sizes: making one residue 7% smaller cut one cycle's a hundredfold, and giving fragments that differ only in H their own sizes, in place of one, moved some onsets by over 200 K, in several functionals alike. The model also assumes that H crowds only H, that bare metal atoms crowd only each other, that a co-reactant's own O, N, halogen, Si, B, Al or Zn species crowd only each other (but for O beside a halide or oxide precursor), and that all the rest crowd each other. In DFT's layers those groups do crowd each other. The assumption stands in for a real layer's defects and for reactions on top of it, so the groups' amounts can add up to more than a real face holds. One further run has a single group."}, "checks_against_measurements": ["This model missed our pass mark against published processes (70% of each outcome right, and temperatures within 50 K, better than guessing their median and 75% in order). So did an earlier version, whose cases guided its changes. It ran at its own doses, on flat faces, and is fitted to no case, but wasn't built blind to any. Growth counted, self-limited or not, at any temperature that the paper tried, unless one foreign solid stayed favoured. The figures are rev-vdW-DF2's. Its new cases are too few for a pass. Of 6 processes that grew the metal, it grew it in 3, but all of those are just old cases with one more dose. In 6 that grew an oxide or a nitride, it grew no metal, but nothing else either. For 7 precursors, its temperatures of decomposition were a mean 219 K from the published ones (42% of the absolute temperature; +162 K with its sign), or 120 K (23%; +40 K) if their carbon can become graphite, against 85 K for guessing their median. Many of the published ones are only upper bounds, and one is disputed. On the old cases, which are no test of the changes, it grew the metal in 19 of the 24 that did (RPBE in 4, and rev-vdW-DF2 in 2 if every adsorbate crowds every other), and wrongly in 3 of the 11 that didn't. It was off by 78 K (16%; +58 K) in 18 lowest reported temperatures of growth, against 47 K for guessing, and by 267 K (50%; +255 K) in 8 of decomposition, or 126 K (24%; +37 K) with graphite, against 86 K. Temperatures outside 50 to 650 °C count as those ends, and without graphite 9 of the 15 precursors didn't decompose below 650 °C. Most of the processes that grew the metal burn the ligands of Ru, Rh or Ir, and none confirms the model's growth from a chloride, or of a silicide or an aluminide.", "Against the tabulated enthalpies of 26 whole reactions of 12 precursors (halides, carbonyls and RuO₄), for each molecule of precursor, the mean absolute error was 1.57 eV (47% of the mean size) in rev-vdW-DF2, 1.59 (47%) in r²SCAN+rVV10, 1.94 (57%) in optB88-vdW and 1.76 (52%) in RPBE. Every one was too far uphill in every method, so the methods' spread doesn't show this error. VASP repeated three of them in all but RPBE, and was a further 0.05 to 0.36 eV uphill (2% to 13% of the error). In rev-vdW-DF2, 93 differences between them of over 0.3 eV (5.1 on average) were 15% off, and 95% had the right sign. So rev-vdW-DF2 missed our pass mark (0.5 eV and 15%). For 3 that burn two precursors' ligands, the mean absolute error was 5.53 eV (8.9% of the mean size) in rev-vdW-DF2, 4.46 (7.1%) in r²SCAN+rVV10, 5.67 (9.1%) in optB88-vdW and 4.88 (7.8%) in RPBE. So rev-vdW-DF2 missed our pass mark (the same).", "Against 15 barriers of small molecules on Ru, Rh, Ir and NiAl, derived from measurements (three are those of functionals that match molecular beams, one of them RPBE), the mean absolute error was 0.41 eV (46% of the mean size) in rev-vdW-DF2, 0.50 (55%) in r²SCAN+rVV10, 0.35 (39%) in optB88-vdW and 0.16 (18%) in RPBE. On average rev-vdW-DF2 put the 7 from the gas 0.56 eV (77%) too low, the 5 splittings on the surface 0.29 eV (31%) too low and the 3 recombinations 0.28 eV (22%) too high. In rev-vdW-DF2, 29 differences between them of over 0.2 eV (0.87 on average) were 58% off, and 86% had the right sign. So rev-vdW-DF2 missed our pass mark (0.2 eV and 25%, with differences under 50% off and 85% right in sign). RPBE met it. Trends between faces are barely tested. No measured case had a halogen, a precursor or a large ligand, or was on Mo or a silicide.", "Against 9 binding energies of H, O and small molecules on Ru, Rh and Ir, derived from measurements, the mean absolute error was 0.33 eV (29% of the mean size) in rev-vdW-DF2, 0.49 (43%) in r²SCAN+rVV10, 0.33 (29%) in optB88-vdW and 0.29 (25%) in RPBE. In rev-vdW-DF2, all of them were too strong. RPBE's error is mostly that of NH₃ and two alkanes, which it binds too weakly or not at all. In rev-vdW-DF2, 7 differences between them of over 0.2 eV (0.61 on average) were 25% off, and 100% had the right sign. So rev-vdW-DF2 missed our pass mark (0.2 eV and 25%, with differences under 50% off and 85% right in sign). Trends between faces are barely tested. No measured case had a halogen, a precursor or a large ligand, or was on Mo or a compound."], "this_network": {"fragments": 57, "steps": {"with a saddle": 77, "with no saddle on their lowest proposed path": 5, "with an estimated top": 1, "dropped, since a fragment of theirs falls apart by itself": 1}, "layers": 16}, "how_steps_are_given": "Each functional's list is the reaction energy and the barrier (electronic, in eV), and log10 of the rate constant per second at 200, 300 and 400 °C. All are for the bare face, and count from reactants that lie apart, so crowding changes them. A rate is the constant times each reactant's coverage, and a landing's is for one site at its dose's pressure. The bonds and the prefactor are rev-vdW-DF2's, and the prefactor goes with the electronic barrier at 300 °C. The lists of fastest steps rank only scissions, chosen transfers and desorption, and not additions or most other reverse steps, which may be faster.", "cycle": {"simulation": "rev-vdW-DF2's at 100 °C", "outcome": "self-limited growth, off the film's composition, with solid SiO2 favoured", "its last cycle's balance for each Co atom, to two figures, without traces but with side reactions, which an endless supply of gas can make huge": "0.47 Co2(CO)8(g) + 0.057 Co(CO)4(g) → Co(s) + 4 CO(g)", "route": "One closed route along that cycle's net flows, for one unit of Co. Others run beside it, so its net reaction needn't be the balance. On balance this route takes up no SiCl4 and H2.", "net": {"reaction": "1/2 Co2(CO)8(g) → Co(s) + 4 CO(g)", "electronic energy, and free energy at 200, 300 and 400 °C with each gas at 1 bar, in eV": {"rev-vdW-DF2": [3.22, 0.56, 0.05, -0.44], "r²SCAN+rVV10": [3.19, 0.53, 0.03, -0.47], "optB88-vdW": [3.13, 0.47, -0.04, -0.53], "RPBE": [2.66, 0.0, -0.51, -1.01]}, "agreement": "The functionals disagree on the sign at 300 °C, where they differ by up to 0.56 eV, or 356% of its mean size.", "by_other_methods": {"about": "Enthalpy at 298 K, partly from measurement. The gases and the solid's free atoms are in each method, in Gaussians, with rev-vdW-DF2's vibrations. The atoms condense by their elements' measured enthalpies of sublimation (CRC Handbook, 2000), and a compound forms from its elements in rev-vdW-DF2. It has no spin–orbit coupling, whose lowering of a heavy atom would put deposition further downhill. No rate or simulation uses it. Against the tabulated enthalpies of 12 reductions of gaseous halides and oxides by H₂, the mean absolute error was 0.46 eV (20% of the mean size) in ωB97M-V, 0.55 (23%) in ωB97M(2) and 0.35 (15%) in CCSD(T). So ωB97M-V missed our pass mark (0.5 eV and 15%). On the 26 reactions by which the slabs' methods were checked, the mean absolute error was 0.72 eV (21% of the mean size) in ωB97M-V, 0.85 (25%) in ωB97M(2) and 0.32 (9.4%) in CCSD(T). On the 3 that burn ligands, the mean absolute error was 1.68 eV (2.7% of the mean size) in ωB97M-V, 1.68 (2.7%) in ωB97M(2) and 0.32 (2.1%) in CCSD(T) (on the 1 that gave a value). No scored case had Rh or Ir. The double hybrid ωB97M(2) can break down on Ni and Co complexes: it gives 4.0 eV for Ni(CO)4 → Ni + 4 CO, over twice CCSD(T)'s 1.9. No scored case had Co.", "enthalpy_at_25_°C_eV": {"ωB97M-V": 0.33, "ωB97M(2)": 4.22}}}, "doses": [{"dose": "Co2(CO)8", "sum": "1/2 Co2(CO)8(g) + 2 CO* → Co(CO)2* + 4 CO(g)", "steps": [{"step": "Co2(CO)8(g) → 2 Co(CO)2* + 4 CO*", "times": "1/2", "note": "No minimum was found for Co(CO)4*, whose pieces stand for it.", "rev-vdW-DF2": [-8.36, 0.0, 3.6, 2.5, 0.4], "r²SCAN+rVV10": [-9.05, 0.0, 2.9, 0.5, -1.3], "optB88-vdW": [-8.26, 0.0, 3.5, 2.0, -0.1], "RPBE": [-6.57, 0.0, -2.9, -4.4, -5.5]}, {"step": "CO* → CO(g)", "times": "4", "rev-vdW-DF2": [2.08, 2.08, -5.6, -1.9, 0.6], "r²SCAN+rVV10": [2.26, 2.26, -7.5, -3.5, -0.7], "optB88-vdW": [2.04, 2.04, -5.2, -1.6, 0.9], "RPBE": [1.72, 1.72, -1.7, 1.3, 3.4], "log10_prefactor": 16.4}]}, {"dose": "H2", "sum": "Co(CO)2* → Co(s) + 2 CO*", "steps": [{"step": "Co(CO)2* → Co(CO)* + CO*", "note": "Its lowest proposed path had no saddle. Any further barrier is the height of a pose on that path over the lowest one.", "rev-vdW-DF2": [0.09, 9.2, 10.0, 10.6], "r²SCAN+rVV10": [0.05, 9.4, 10.2, 10.8], "optB88-vdW": [0.11, 9.5, 10.3, 10.8], "RPBE": [0.04, 0.32, 9.9, 10.6, 11.1], "log10_prefactor": 13.4}, {"step": "Co(CO)* → Co* + CO*", "note": "Its lowest proposed path had no saddle. Any further barrier is the height of a pose on that path over the lowest one.", "rev-vdW-DF2": [0.09, 7.7, 8.4, 9.0], "r²SCAN+rVV10": [0.12, 0.37, 8.2, 8.9, 9.3], "optB88-vdW": [0.06, 0.39, 7.9, 8.6, 9.1], "RPBE": [-0.01, 0.46, 7.2, 8.1, 8.7], "log10_prefactor": 12.1}, {"step": "Co* → Co(s)", "note": "r²SCAN+rVV10's energy is left out, since the adatom's borrowed change with spin wouldn't cancel against the solid's own. That functional's simulation still uses it.", "reaction_energy_eV": {"rev-vdW-DF2": -1.12, "optB88-vdW": -1.08, "RPBE": -0.96}}]}]}, "competing_reactions": {"fastest_steps_of_each_reactant_and_ligand": {"SiCl4*": [{"step": "SiCl4* → SiCl4(g)", "rev-vdW-DF2": [0.63, 0.63, 9.9, 10.9, 11.5], "r²SCAN+rVV10": [0.74, 0.74, 8.7, 9.9, 10.7], "optB88-vdW": [0.71, 0.71, 9.0, 10.2, 10.9], "RPBE": [-0.26, 0.0, 13.0, 13.1, 13.1], "log10_prefactor": 16.4}, {"step": "SiCl4* → SiCl3* + Cl*", "rev-vdW-DF2": [-1.24, 0.52, 7.2, 8.1, 8.8], "r²SCAN+rVV10": [-1.22, 0.64, 5.9, 7.1, 7.9], "optB88-vdW": [-1.18, 0.57, 6.7, 7.7, 8.5], "RPBE": [-0.98, 0.82, 4.1, 5.6, 6.6], "bonds_at_the_saddle": "Si–Cl 2.10 Å", "log10_prefactor": 12.7}], "H2*": [{"step": "H2* → 2 H*", "rev-vdW-DF2": [0.21, 0.43, 9.6, 10.2, 10.7], "r²SCAN+rVV10": [0.26, 0.42, 9.6, 10.3, 10.7], "optB88-vdW": [0.2, 0.46, 9.2, 9.9, 10.4], "RPBE": [0.21, 0.47, 9.1, 9.8, 10.4], "bonds_at_the_saddle": "H–H 1.97 Å", "log10_prefactor": 14.0}, {"step": "H2* → H2(g)", "rev-vdW-DF2": [0.66, 0.66, 8.5, 9.6, 10.3], "r²SCAN+rVV10": [0.83, 0.83, 6.6, 8.0, 9.0], "optB88-vdW": [0.59, 0.59, 9.2, 10.2, 10.8], "RPBE": [0.44, 0.44, 10.8, 11.5, 11.9], "log10_prefactor": 15.3}], "CO*": [{"step": "CO* → CO(g)", "values": "as above"}, {"step": "CO* → C* + O*", "rev-vdW-DF2": [1.45, 2.74, -16.5, -11.6, -8.1], "r²SCAN+rVV10": [1.52, 2.84, -17.6, -12.5, -8.9], "optB88-vdW": [1.36, 2.79, -17.1, -12.0, -8.5], "RPBE": [2.04, 3.03, -19.7, -14.2, -10.3], "bonds_at_the_saddle": "C–O 1.86 Å", "log10_prefactor": 12.5}]}, "the_precursor_alone": {"about": "One dose and purge of the precursor on the clean face at 400 °C, in rev-vdW-DF2's simulation.", "gases_given_off_less_taken_up_per_nm2": {"CO(g)": 620000, "Co(CO)4(g)": -160000, "Co2(CO)8(g)": -81}, "left_on_each_nm2": {"Co*": 0.12}, "one_of_its_routes": "Co(CO)4(g) → Co(s) + 4 CO(g)", "steps": [{"step": "Co(CO)4(g) → Co(CO)2* + 2 CO*", "note": "No minimum was found for Co(CO)4*, whose pieces stand for it.", "rev-vdW-DF2": [-5.04, 0.0, 2.8, 3.7, 3.7], "r²SCAN+rVV10": [-5.26, 0.0, 3.7, 3.7, 3.7], "optB88-vdW": [-4.95, 0.0, 3.1, 3.7, 3.7], "RPBE": [-3.74, 0.0, 3.8, 3.7, 3.7]}, {"step": "Co(CO)2* → Co(CO)* + CO*", "values": "as above"}, {"step": "Co(CO)* → Co* + CO*", "values": "as above"}, {"step": "CO* → CO(g)", "times": "4", "values": "as above"}, {"step": "Co* → Co(s)", "values": "as above"}]}, "by_thermodynamics": {"about": "Each reactant's most favourable overall reaction by itself or with the film, whatever its rate, among the calculated solids and this network's gases, by rev-vdW-DF2's free energy at 300 °C.", "Co2(CO)8": {"reaction": "5 CoSi(s) + Co(CO)4(g) → 3 Co2Si(s) + 2 SiO2(s) + 4 C(s)", "electronic energy, and free energy at 200, 300 and 400 °C with each gas at 1 bar, in eV": {"rev-vdW-DF2": [-10.47, -8.65, -8.3, -7.95], "r²SCAN+rVV10": [-11.63, -9.82, -9.47, -9.12], "optB88-vdW": [-11.16, -9.34, -8.99, -8.64], "RPBE": [-7.82, -6.01, -5.66, -5.31]}, "agreement": "The functionals agree on the sign at 300 °C, where they differ by up to 3.81 eV, or 47% of its mean size."}, "SiCl4": "none", "H2": "none"}, "decomposition_in_the_gas": {"method": "Single points in Gaussian bases in our DFT code, on PBE0-D3(BJ) structures, for the single steps that a search with the learned potential OrbMol-v2 found likeliest. Saddles have transition-state theory's rates, and bonds that break without one a ceiling, from rejoining at every collision. The rates are for 10 Pa of the vapour in 100 Pa of N2, and are forward ones alone, so less is lost where the products rejoin. Surfaces, chains and routes of several steps aren't counted, and can be far faster. Against 5 measured rates of silanes' and aluminium alkyls' eliminations at high pressure, the rates were off by a mean factor of 18.1 in ωB97M-V, 19.8 in PBE0-D3(BJ) and 86.0 in r²SCAN-D4. As free-energy barriers, in ωB97M-V, 8 differences between them of over 0.2 eV (0.68 on average) were 29% off, and 100% had the right sign. So ωB97M-V missed our pass mark (tenfold, with differences under 50% off and 85% right in sign). No transition metal's rate was checked, nor the slowing at low pressure. These rates aren't in the simulation.", "Co2(CO)8": {"fastest_at_400_°C": "Co(CO)4 → Co(CO)3 + CO", "doubts": ["Some of these results are doubtful; see the notes after them."], "log10 of a ceiling on the calculated channels' forward rate per second at 200, 300 and 400 °C": {"ωB97M-V": [3.9, 5.0, 5.7], "PBE0-D3(BJ)": [2.6, 4.2, 5.1], "r²SCAN-D4": [4.0, 2.8, 4.0], "ωB97M(2)": [-4.2, -0.1, 2.8], "CCSD(T)": [4.8, 3.4, 4.5]}, "note": "The rate also counts the bridged molecule's own channels, which fade as it splits, so it can fall with temperature.", "notes_on_the_results": {"doubts": ["ωB97M-V's energy of Co(CO)4 → Co(CO)3 + CO is 36 kJ/mol below CCSD(T)'s 147 (both electronic), so the main value is unsure.", "The energy of Co(CO)4 → Co(CO)3 + CO by ωB97M(2) lies 40 kJ/mol outside the other functionals' 111 to 160 (all electronic). Either side may be wrong."]}}, "SiCl4": {"fastest_at_400_°C": "SiCl4 → SiCl3 + Cl", "log10 of a ceiling on the calculated channels' forward rate per second at 200, 300 and 400 °C": {"ωB97M-V": [-33.7, -25.2, -19.3], "PBE0-D3(BJ)": [-31.8, -23.6, -18.0], "r²SCAN-D4": [-31.6, -23.5, -17.9], "ωB97M(2)": [-33.3, -24.9, -19.1], "CCSD(T)": [-32.7, -24.4, -18.6]}}, "H2": {"fastest_at_400_°C": "H2 → 2 H", "log10 of a ceiling on the calculated channels' forward rate per second at 200, 300 and 400 °C": {"ωB97M-V": [-39.8, -31.6, -25.8], "PBE0-D3(BJ)": [-38.0, -30.1, -24.5], "r²SCAN-D4": [-39.4, -31.3, -25.6], "ωB97M(2)": [-39.8, -31.6, -25.8], "CCSD(T)": [-40.2, -31.9, -26.1]}}}}, "simulated_growth": {"about": "Simulated every 25 °C. Growth is the metal's atoms a nm² in the last cycle, and counts from 0.15. It's unlimited, as in chemical vapour deposition, if it's over 30 or if a dose of the precursor by itself still deposits over a quarter as much after 200 to 1,900 s of it, on the shared steps, which lack any traps or routes that this cycle's add. That deposit may then still be changing, by tenfold or more. What one reactant deposits otherwise is named at about that share, and etching is a net loss of the metal. Such rates assume an endless supply of gas. Self-limited growth needn't be saturated, since the cycle may clear the residues that stop a reactant by itself. A window is where growth is self-limited, the metal's share of the deposit is within 9 at.% of the film's, the precursor doesn't go on depositing with its residues, and no foreign solid is named. One is named only if it's favoured at the end of every dose (in unlimited growth, of the precursor's), among the elements and the incomplete set of compounds, nearly all binary, that were calculated. The face also has to hold over one atom a nm² of each of its foreign elements, even if only in whole ligands, so a solid may be favoured within a window too. Of several, the one that gains most for each of its atoms is named, though another may be more stable. All four functionals put every checked deposition from a halide, a carbonyl or RuO4 too far uphill, by about half of its enthalpy's mean size, so a lack of growth, or etching, may be false even where they agree.", "doubt": "Any metal from the precursor by itself grows at this compound face's rates, though it would soon cover the face, so such growth may be false. The precursor's carbon has no sink in the model's main runs, so any that stays shuts the face, and limits the growth by assumption. A lack of deposition by the precursor alone, or a window's upper end, is therefore no sign that it's stable. In the other limit, if its carbon can also become graphite with no barrier, which may be too easy, the precursor alone first goes on depositing at 125 °C in rev-vdW-DF2. Only bare C atoms and chains become graphite, so any other fragments can jam the face, and delay that by over 100 K.", "rev-vdW-DF2": {"outcomes": {"50 to 75 °C": "no growth of CoSi", "100 °C": "self-limited growth, off the film's composition, with solid SiO2 favoured", "125 to 150 °C": "unlimited growth, off the film's composition, with solid SiO2 favoured", "175 to 650 °C": "unlimited growth, off the film's composition, with solid C favoured"}, "°C": [100, 150, 200, 250, 300, 350, 400], "Co in a cycle": [1.9, 7.5, 150, 4300, 160000, 160000], "Si in a cycle": [0, 0.054, 0.74, 1.7, 1.8, 1.8, 1.8], "Co from the precursor alone, with no sink for its carbon": [0, 7.5, 150, 4300, 160000, 160000], "Co from the precursor alone, if its residues can form solids, and its carbon graphite, with no barrier": [0, 7.5, 150, 4300, 160000, 160000], "C left in broken ligands by its first dose": [0, 0, 0, 0, 0, 0, 0], "at_75_°C_where_the_cycles_give_no_growth": {"left_on_each_nm2": {"Cl*": 2.2, "SiCl3*": 1.7, "Si*": 0.29}, "most_limiting_step": "Co(CO)2* → Co(CO)* + CO*, in the dose and purge of H2. Its barrier on the bare face is 0.38 eV. Made ten times faster both ways, it raises the growth a few cycles later from 0.00021 to 0.18, the most of 10 tried that pile up no residue. Over the last 20 of 200 more cycles the mean growth is 0.17 with that haste, and 0.00021 without."}}, "r²SCAN+rVV10": {"outcomes": {"50 °C": "no growth of CoSi, with solid SiO2 favoured", "75 to 100 °C": "no growth of CoSi", "150 to 175 °C": "unlimited growth, off the film's composition, with solid SiO2 favoured", "200 to 650 °C": "unlimited growth, off the film's composition, with solid C favoured"}, "°C": [100, 150, 200, 250, 300, 350, 400], "Co in a cycle": [0, 160000, 160000], "Si in a cycle": [0, 0.0054, 1.5, 1.6, 1.6], "Co from the precursor alone, with no sink for its carbon": [0, 160000, 160000], "Co from the precursor alone, if its residues can form solids, and its carbon graphite, with no barrier": [0, 160000, 160000], "C left in broken ligands by its first dose": [0, 0, 0, 0, 0, 0, 0], "at_100_°C_where_the_cycles_give_no_growth": {"most_limiting_step": "Co(CO)2* → Co(CO)* + CO*, in the dose and purge of H2. Its barrier on the bare face is 0.36 eV. Made ten times faster both ways, it raises the growth a few cycles later from 0.0013 to 1, the most of 11 tried that pile up no residue. Over the last 20 of 200 more cycles the mean growth is 1.1 with that haste, and 0.0013 without."}}, "optB88-vdW": {"outcomes": {"50 to 75 °C": "no growth of CoSi", "100 °C": "self-limited growth, off the film's composition, with solid SiO2 favoured", "125 to 200 °C": "unlimited growth, off the film's composition, with solid SiO2 favoured", "225 to 650 °C": "unlimited growth, off the film's composition, with solid C favoured"}, "°C": [100, 150, 200, 250, 300, 350, 400], "Co in a cycle": [2.9, 7.1, 150, 4800, 160000, 160000], "Si in a cycle": [0, 0.04, 1.4, 1.8, 1.8, 1.8], "Co from the precursor alone, with no sink for its carbon": [0, 7.1, 150, 4800, 160000, 160000], "Co from the precursor alone, if its residues can form solids, and its carbon graphite, with no barrier": [0, 7.1, 150, 4800, 160000, 160000], "C left in broken ligands by its first dose": [0, 0, 0, 0, 0, 0, 0], "at_75_°C_where_the_cycles_give_no_growth": {"left_on_each_nm2": {"Cl*": 3.7, "SiCl3*": 0.91}, "most_limiting_step": "Co(CO)2* → Co(CO)* + CO*, in the dose and purge of H2. Its barrier on the bare face is 0.35 eV. Made ten times faster both ways, it raises the growth a few cycles later from 0.00016 to 0.29, the most of 11 tried that pile up no residue. Over the last 20 of 200 more cycles the mean growth is 0.29 with that haste, and 0.00016 without."}}, "RPBE": {"outcomes": {"50 to 100 °C": "unlimited growth, off the film's composition", "125 °C": "unlimited growth, off the film's composition, with solid SiO2 favoured", "150 to 250 °C": "unlimited growth, off the film's composition", "275 to 525 °C": "unlimited growth, off the film's composition, with solid C favoured", "550 to 650 °C": "unlimited growth, off the film's composition"}, "°C": [100, 150, 200, 250, 300, 350, 400], "Co in a cycle": [42, 1800, 30000, 180000, 170000, 160000, 160000], "Si in a cycle": [0, 0, 0, 0, 0, 0, 0], "Co from the precursor alone, with no sink for its carbon": [42, 1800, 30000, 180000, 170000, 160000, 160000], "Co from the precursor alone, if its residues can form solids, and its carbon graphite, with no barrier": [42, 1800, 30000, 180000, 170000, 160000, 160000], "C left in broken ligands by its first dose": [0, 0, 0, 0, 0, 0, 0]}, "rev-vdW-DF2, if every adsorbate crowds every other": {"50 to 75 °C": "no growth of CoSi", "100 °C": "self-limited growth, off the film's composition, with solid SiO2 favoured", "125 to 150 °C": "unlimited growth, off the film's composition, with solid SiO2 favoured", "175 to 650 °C": "unlimited growth, off the film's composition, with solid C favoured"}, "rev-vdW-DF2, if a metal atom can join or leave the film with one halogen, as at a kink": {"50 to 75 °C": "no growth of CoSi", "100 °C": "self-limited growth, off the film's composition, with solid SiO2 favoured", "125 to 150 °C": "unlimited growth, off the film's composition, with solid SiO2 favoured", "175 to 650 °C": "unlimited growth, off the film's composition, with solid C favoured"}}, "one_simulated_cycle": {"about": "Cycle 100 of rev-vdW-DF2's simulation at 100 °C, on each nm². Only the largest amounts are given.", "doses": [{"dose": "Co2(CO)8", "gases_given_off_less_taken_up": {"CO(g)": 6.3, "Co2(CO)8(g)": -0.9, "Co(CO)4(g)": -0.11}, "left_after_its_purge": {"Co(CO)2*": 4.0, "CoCl2*": 3.4, "Cl*": 0.5}, "change_in_solids": {}}, {"dose": "SiCl4", "gases_given_off_less_taken_up": {"CO(g)": 0.64}, "left_after_its_purge": {"CoCl2*": 3.4, "Co(CO)2*": 3.1, "CO*": 1.1, "Cl*": 0.49}, "change_in_solids": {"Co(s)": 0.86}}, {"dose": "H2", "gases_given_off_less_taken_up": {"CO(g)": 0.74, "HCl(g)": 0.0065}, "left_after_its_purge": {"CoCl2*": 3.4, "CO*": 2.4, "Co(CO)2*": 2.1, "Cl*": 0.49}, "change_in_solids": {"Co(s)": 1.1}}]}, "simulated_window_up_to_400_°C": {"rev-vdW-DF2": "none", "r²SCAN+rVV10": "none", "optB88-vdW": "none", "RPBE": "none", "agreement": "No functional has one.", "rev-vdW-DF2, if every adsorbate crowds every other": "none", "rev-vdW-DF2, if a metal atom can join or leave the film with one halogen, as at a kink": "none", "self-limited growth, without the window's other conditions": {"rev-vdW-DF2": "100 °C", "r²SCAN+rVV10": "125 °C", "optB88-vdW": "100 °C", "RPBE": "none"}}}